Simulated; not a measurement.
{"material": "amorphous Al₄₈Hf₃₃Ti₁₉ oxide", "nominal_atomic_percent": {"Al": 17.39, "Hf": 11.96, "O": 63.77, "Ti": 6.88}, "how_its_cells_were_made": "The learned potential PET-MAD-S 1.6 cooled 6 melts of about 101 atoms (starting temperature 3800 to 4500 K) at 84 to 99 K/ps, with its pressure corrected to DFT's, to 45% of their starting temperature, and then to 300 K in a few ps. VASP, in r²SCAN+rVV10 without spin, then relaxed each glass's atoms and volume at 0 K. Springs kept the hot anions from pairing. So fast a quench leaves more disorder than a real glass has, and the composition may really crystallise or unmix.", "cell": "Number 1 of 6. One cell's values scatter about the glass's.", "atoms_in_the_cell": {"Al": 18, "Hf": 12, "O": 65, "Ti": 7}, "structure": {"method": "A learned potential's quench, last relaxed in r²SCAN+rVV10 by our DFT code.", "cubic_cell_side_angstrom": 10.723, "positions_angstrom": {"Al": [[2.83, 7.81, 7.18], [7.16, 1.75, 7.63], [9.72, 5.06, 2.09], [9.54, 0.46, 3.58], [3.53, 6.0, 9.92], [0.37, 9.89, 1.15], [0.88, 4.23, 4.71], [5.02, 3.81, 0.72], [0.57, 1.09, 6.36], [10.34, 4.29, 10.42], [3.04, 2.06, 5.61], [5.5, 9.89, 7.71], [2.83, 4.93, 7.08], [3.01, 0.1, 7.93], [3.67, 6.05, 4.52], [1.42, 1.12, 3.44], [6.05, 6.87, 0.32], [2.21, 8.79, 3.13]], "Hf": [[2.2, 4.26, 1.97], [4.45, 0.5, 2.74], [10.02, 3.98, 7.37], [7.16, 9.46, 5.38], [3.65, 9.32, 0.02], [9.13, 7.56, 0.09], [2.12, 1.69, 0.06], [7.75, 2.36, 1.72], [10.51, 8.98, 5.52], [9.91, 0.3, 8.89], [7.61, 6.66, 6.73], [4.21, 2.77, 8.54]], "O": [[6.66, 3.31, 0.35], [8.74, 9.83, 4.24], [10.56, 10.31, 7.15], [2.47, 1.66, 8.82], [6.83, 0.19, 6.76], [0.46, 4.88, 8.91], [0.14, 0.38, 4.8], [9.26, 3.58, 1.19], [2.64, 10.49, 3.54], [0.41, 0.36, 10.51], [8.32, 2.78, 6.76], [8.08, 1.0, 8.98], [6.6, 7.58, 4.51], [4.85, 9.32, 1.82], [8.63, 1.94, 3.64], [3.58, 7.66, 3.67], [5.64, 9.95, 4.06], [8.84, 9.41, 9.56], [1.17, 4.76, 6.47], [2.23, 2.13, 2.21], [5.24, 5.28, 10.51], [2.28, 0.68, 6.42], [3.55, 3.36, 6.6], [10.69, 2.04, 7.71], [1.97, 9.04, 1.36], [2.64, 5.62, 0.67], [1.09, 7.9, 6.73], [9.46, 6.03, 7.35], [7.68, 5.27, 5.29], [1.45, 2.44, 4.83], [0.79, 8.37, 3.97], [4.11, 1.9, 4.27], [7.13, 3.99, 3.14], [5.92, 6.78, 2.16], [8.92, 3.93, 9.26], [5.85, 1.9, 2.49], [4.63, 0.85, 7.76], [6.41, 8.41, 7.06], [7.63, 6.04, 10.6], [6.76, 5.59, 8.12], [9.86, 8.75, 1.38], [9.92, 3.87, 5.28], [10.56, 7.67, 9.39], [0.1, 0.44, 2.38], [3.83, 9.25, 7.21], [0.37, 4.53, 2.99], [10.22, 5.85, 0.6], [2.5, 9.85, 9.31], [2.42, 6.86, 8.62], [8.6, 6.18, 2.8], [2.46, 4.91, 4.04], [7.8, 0.49, 1.0], [5.19, 5.19, 4.34], [7.13, 8.4, 0.38], [4.26, 3.99, 2.26], [6.2, 2.98, 8.49], [8.79, 8.22, 6.09], [1.04, 3.36, 0.31], [5.62, 9.97, 9.54], [4.49, 7.54, 10.35], [3.87, 2.87, 10.55], [3.45, 6.4, 6.23], [6.35, 2.78, 5.27], [3.65, 0.49, 0.83], [3.55, 4.71, 8.65]], "Ti": [[0.46, 6.64, 8.19], [7.03, 5.89, 3.57], [5.34, 3.34, 3.84], [7.3, 10.09, 10.36], [5.31, 8.24, 3.18], [8.08, 3.34, 4.96], [7.17, 4.53, 9.53]]}}, "density": {"method": "The volume that VASP's r²SCAN+rVV10 gave after the learned potential's quench.", "known_error": "It was 4% from the measured density (root mean square) in 45 oxide glasses and dense films.", "g_per_cm3": 5.39}, "thermal_conductivity": {"method": "Calculated by the harmonic theory of Allen and Feldman, in r²SCAN+rVV10 without spin, by our plane-wave PAW DFT code. That relaxed the cell's atoms again at its volume, to 0.003 eV/Å, and found its force constants by perturbation theory, at 500 eV and Γ. They were interpolated to 4×4×4 wavevectors, with the long-ranged forces of the Born charges. A mode's diffusivity sums its couplings to the others by the heat flux, and we gave that sum's delta function a Gaussian's standard deviation of 1.3 meV, which is four spacings of the lower half of the modes. The modes have Bose–Einstein statistics, and the structure is frozen at every temperature. Anharmonicity, the long free paths of sound waves, any electrons' heat and a film's interfaces are left out.", "known_error": "It usually reads low, and it failed its check on films. For about 55 bulk oxide glasses at room temperature, it gave a median 0.8 of the measured value, and 0.65 to 1.1 for eight in ten. About a quarter of those were measured as diffusivities, which we multiplied by our own heat capacities. For 19 oxide and nitride films the median was 0.8 too, but that range was 0.5 to 1.6, and it predicted the changes between one laboratory's films no better than assuming none. In–Zn and In–Ga–Zn oxides read 0.45 to 0.75, and no oxide of Hf or Zr could be checked. Other temperatures are nearly unchecked, and the cold values can be much lower still, as Si₃N₄'s was at 100 K.", "at_300_k_w_per_m_k": 0.889, "along_x_y_and_z_at_300_k_w_per_m_k": [0.883, 0.916, 0.866], "by_temperature_w_per_m_k": {"100 K": 0.37, "150 K": 0.554, "200 K": 0.698, "250 K": 0.807, "300 K": 0.889, "400 K": 0.994, "500 K": 1.06, "600 K": 1.09}}, "dielectric_response": {"method": "Perturbation theory in r²SCAN+rVV10 by our DFT code, on a shifted 2×2×2 mesh, with the ions' part from the harmonic modes at Γ. One soft mode can dominate that part in a cell.", "known_error": "These weren't themselves checked against measurements. In 356 oxide cells both constants were a median 2% above those of a method in VASP, whose static constant erred by about 25% against measured oxides. That one was 1.6 to 1.8 times too high for five of nine films with much La or Zr, and only 0.4 to 0.6 of the four highest measured constants, those of Nb₂O₅, SrTa₂O₆, LaLuO₃ and a bismuth borate.", "electronic_dielectric_constant": 3.66, "static_dielectric_constant": 13.0, "mean_born_charges_e": {"Al": 2.99, "Hf": 4.76, "O": -2.19, "Ti": 4.49}}, "run_times": ["r²SCAN+rVV10 relaxation, perturbation theory with a field and Allen–Feldman sums in our DFT code (102 atoms): 549 s on 16 vCPUs (AMD EPYC)."]}